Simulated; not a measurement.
{"formula": "Ag2BeSiS4", "space_group": "I-4", "property": "shifts of the vibrations at Γ with pressure", "method": {"name": "harmonic modes at Γ, from force constants by perturbation theory in r²SCAN, in cells with 2% less and more volume, with the shape and atoms relaxed", "program": "The DFT code, with our own scripts for the modes and their slopes", "known_error": "In our tests on 14 insulators without moments, half of 62 measured slopes, all under 10 cm⁻¹ per GPa, were met within 0.4, and nine in ten within 1.1."}, "notes": ["A Grüneisen parameter is −d ln ν/d ln V, and a slope is that times the frequency over the bulk modulus, both at zero pressure and 0 K.", "Under 50 cm⁻¹ neither a Grüneisen parameter nor a slope counts as a value, since a small error in the forces can change them much.", "In our tests, two codes' Grüneisen parameters differed by up to 0.15 for lines above 170 cm⁻¹, and mostly by up to 0.4 for those from 90 to 150, and none under 90 was compared. For a line near 90 cm⁻¹ that pressure softens fast, they were −5.9 and −4.4.", "Polar modes are taken at their transverse frequencies.", "The remaining notes are on the crystal's structure and ground state.", "r²SCAN puts Cu's and Ag's filled d levels too high, so such a compound's gap is typically 0.6 to 1.1 eV too narrow, and can close."], "values": {"highest_mode_slope_cm-1_per_GPa": 9.3, "highest_mode_gruneisen_parameter": 1.32, "least_gruneisen_parameter_of_modes_from_50_cm-1": 0.38, "modes": [{"frequency_cm-1": 39, "symmetry": "E", "allowed_in": "Raman and infrared", "gruneisen_parameter": null, "slope_cm-1_per_GPa": null, "kinetic_energy_and_motion": "Ag 84%"}, {"frequency_cm-1": 57, "symmetry": "B", "allowed_in": "Raman and infrared", "gruneisen_parameter": 1.7, "slope_cm-1_per_GPa": 1.3, "kinetic_energy_and_motion": "Ag 98%"}, {"frequency_cm-1": 86, "symmetry": "B", "allowed_in": "Raman and infrared", "gruneisen_parameter": 1.6, "slope_cm-1_per_GPa": 1.9, "kinetic_energy_and_motion": "Ag 41%, S 38%, Si 15%"}, {"frequency_cm-1": 127, "symmetry": "E", "allowed_in": "Raman and infrared", "gruneisen_parameter": 2.2, "slope_cm-1_per_GPa": 3.8, "kinetic_energy_and_motion": "Ag 42%, S 40%"}, {"frequency_cm-1": 218, "symmetry": "E", "allowed_in": "Raman and infrared", "gruneisen_parameter": 1.66, "slope_cm-1_per_GPa": 4.9, "kinetic_energy_and_motion": "S 85%"}, {"frequency_cm-1": 250, "symmetry": "A", "allowed_in": "Raman", "gruneisen_parameter": 1.12, "slope_cm-1_per_GPa": 3.8, "kinetic_energy_and_motion": "S 100%"}, {"frequency_cm-1": 251, "symmetry": "B", "allowed_in": "Raman and infrared", "gruneisen_parameter": 0.65, "slope_cm-1_per_GPa": 2.2, "kinetic_energy_and_motion": "S 83%"}, {"frequency_cm-1": 265, "symmetry": "E", "allowed_in": "Raman and infrared", "gruneisen_parameter": 0.38, "slope_cm-1_per_GPa": 1.4, "kinetic_energy_and_motion": "S 70%, Si 18%"}, {"frequency_cm-1": 287, "symmetry": "A", "allowed_in": "Raman", "gruneisen_parameter": 1.38, "slope_cm-1_per_GPa": 5.4, "kinetic_energy_and_motion": "S 100%"}, {"frequency_cm-1": 289, "symmetry": "B", "allowed_in": "Raman and infrared", "gruneisen_parameter": 0.76, "slope_cm-1_per_GPa": 3.0, "kinetic_energy_and_motion": "S 88%"}, {"frequency_cm-1": 399, "symmetry": "A", "allowed_in": "Raman", "gruneisen_parameter": 0.99, "slope_cm-1_per_GPa": 5.3, "kinetic_energy_and_motion": "S 100%"}, {"frequency_cm-1": 473, "symmetry": "B", "allowed_in": "Raman and infrared", "gruneisen_parameter": 2.0, "slope_cm-1_per_GPa": 12.8, "kinetic_energy_and_motion": "Be 59%, S 34%; stretches Be–S"}, {"frequency_cm-1": 487, "symmetry": "E", "allowed_in": "Raman and infrared", "gruneisen_parameter": 1.75, "slope_cm-1_per_GPa": 11.5, "kinetic_energy_and_motion": "S 40%, Si 34%, Be 26%; stretches Si–S and Be–S"}, {"frequency_cm-1": 496, "symmetry": "B", "allowed_in": "Raman and infrared", "gruneisen_parameter": 0.96, "slope_cm-1_per_GPa": 6.4, "kinetic_energy_and_motion": "Si 54%, Be 24%, S 22%; stretches Si–S"}, {"frequency_cm-1": 522, "symmetry": "E", "allowed_in": "Raman and infrared", "gruneisen_parameter": 1.32, "slope_cm-1_per_GPa": 9.3, "kinetic_energy_and_motion": "Be 57%, Si 27%, S 16%; stretches Be–S"}], "bulk_modulus_GPa": 74, "percent_change_of_axes_for_1_percent_of_volume": {"a": 0.26, "c": 0.48}}, "structure": {"cell": {"a": 5.63, "c": 9.646}, "sites": [["Ag", "2a", 0, 0, 0], ["Ag", "2c", 0, 0.5, 0.25], ["Be", "2b", 0, 0, 0.5], ["Si", "2d", 0, 0.5, 0.75], ["S", "8g", 0.1858, 0.25, 0.6232]], "relaxed_in": "r²SCAN", "starting_structure": "a calculated one from the Alexandria database"}, "ground_state": {"method": "r²SCAN", "program": "dft", "energy_above_hull_meV_per_atom": 0, "magnetic_order": "none"}, "notes_on_the_results": {"notes": ["A separate calculation of its harmonic spectrum, by frozen waves, found no imaginary mode at its own wavevectors."]}, "run_times": {"this_property": ["r²SCAN relaxation in a fixed cell, 3 runs (8 atoms, 245 k-points): from 7 s (1 step) to 51 s (3 steps) on 4 vCPUs (Intel Xeon), summing to 84 s.", "r²SCAN relaxation in a fixed cell, 4 runs (8 atoms, 245 k-points): from 5 s (2 steps) to 7 s (1 step) on 16 vCPUs (AMD EPYC), summing to 23 s.", "r²SCAN DFPT Γ-point phonons with their ground state, 3 runs (8 atoms, 5×5×5 k-mesh): 15 to 20 s each on 16 vCPUs (AMD EPYC), summing to 55 s.", "Together these used 26 vCPU-minutes."]}}